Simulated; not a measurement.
{"material": "amorphous SiO₂/largely crystalline HfO₂ with an oxide layer of 50% Ce and 50% Li", "family": "dipole layers between amorphous silica and largely crystalline hafnia", "design": {"dopant": "Li", "codopant": "Ce", "share": 50}, "added_cations_1e14_per_cm2": {"Ce": 3.63, "Li": 3.63}, "method": "Learned potentials made this structure. NEP89 quenched the two films, and PET-MAD relaxed them, and then, with every mass set to 25 u, melted the middle of the stack at 5000 K, held it at 3200 K for 4.5 ps, cooled it to 1400 K in 9 ps and then to 100 K, and relaxed it. r²SCAN at 500 eV (PAW, Γ point, dipole correction) then relaxed it for up to 12 steps, towards 0.12 eV/Å. Atoms tagged 0 stayed where the potentials put them, and those tagged 2 moved as one body. The undoped stacks' and crystalline oxides' values were calculated beforehand in the DFT code, with the same PAW files. A threshold shift is the vacuum step of a blank, which is the same stack with a layer of HfO₂, less this stack's.", "check_against_measurements": "This method missed its check: for six elements, differences between mean shifts were 0.32 V off, where 0.25 was allowed and predicting no change gives 0.44. That supports a large change's direction, and not its size. The other quantities are unchecked. No measured shift was compared for Ce. No measured shift was compared for Li.", "limits": "There is no silicon channel, gate metal or fixed charge, and the layer was put at the interface by hand. The potentials have no explicit long-range electrostatics. PET-MAD's energies favour large dipoles more than r²SCAN's do, so it probably exaggerates differences between layers. The slab's free faces can set its gap. The melt's height is fixed by an assumed volume for each oxide, which the added thickness mostly repeats.", "note": "This is one small glass. Its step scatters from glass to glass by 0.6 to 1.2 V, depending on the layer, so only the mean of many is a prediction. A state's shares are as the DFT code divides it among the atoms, and another division would give other shares.", "zero_of_the_shifts": "The blank only adds HfO₂ to HfO₂, which should shift nothing, yet its vacuum step lies 0.26 ± 0.05 V from that of the stack with no layer, for an unknown cause. So the zero of these shifts is unsure by about that much, and those from the blank were mostly more negative than the measured ones.", "threshold_shift_of_all_cells_V": {"mean": -0.729, "standard_error": 0.064, "cells": 121, "mean_from_the_stack_with_no_layer": -0.467}, "r2SCAN": {"vacuum_step_hafnia_less_silica_eV": -0.371, "slab_gap_eV": 0.63, "highest_filled_state_shares": {"Si": 0.04, "O": 0.94, "Hf": 0.0, "Ce": 0.01, "Li": 0.02}, "lowest_empty_state_shares": {"Si": 0.0, "O": 0.03, "Hf": 0.0, "Ce": 0.97, "Li": 0.0}, "threshold_shift_V": -1.155, "largest_force_left_eV_per_angstrom": 0.07, "dopants": {"Ce": {"effective_coordination_number": 3.63, "oxygen_bond_angstrom": 2.138, "share_of_its_oxygens_on_Si": 0.21, "share_of_its_oxygens_on_Hf": 0.79}, "Li": {"effective_coordination_number": 3.51, "oxygen_bond_angstrom": 1.986, "share_of_its_oxygens_on_Si": 0.53, "share_of_its_oxygens_on_Hf": 0.67}}, "Si_O_Si_bridges": 39, "oxygens_on_one_Si": 18, "O_O_bonds": 0}, "structure_from_the_learned_potentials": {"cell_angstrom": [10.5, 10.5, 29.0], "elements": "Si Si O O Si O Si O Si Si O O O O O O Si O O Si O O Si O O O O O Si O O O O Si O O Si Si O O Si O Si Si O O Si Si O O O O O O Si O O O O O O O Si O O Si O Si Si O O Si O O O Hf Hf O Hf Hf O Hf Hf O O O O O O Hf O O O O O O O O O Hf Hf O O O Hf Hf O O O Hf O O O O Hf O Hf O O Hf Hf O Hf Hf Hf Hf O O O O O Hf O Hf O O O O O Hf O O O Hf Ce Ce O Li O Li Ce O O O O O Ce O Li O O Li", "tags": "101011110001111000100001101100000001100111100011101010011100011000010001112212221112122122111221222121121112122221211122121121211122221121211122111111111111111111", "positions_angstrom": [[1.51, 5.058, 14.036], [3.743, 7.962, 6.517], [1.174, 6.185, 15.184], [6.683, 7.696, 8.412], [8.258, 5.34, 15.367], [1.391, 8.026, 9.694], [4.699, 9.815, 12.411], [2.675, 5.633, 9.625], [7.82, 4.75, 7.57], [2.595, 2.684, 7.846], [5.491, 1.182, 6.683], [5.468, 9.17, 15.902], [6.156, 6.191, 13.473], [6.86, 2.084, 14.083], [5.629, 10.168, 11.008], [7.615, 5.301, 9.088], [2.109, 6.927, 8.826], [10.08, 1.79, 8.683], [6.078, 6.77, 10.817], [6.416, 6.373, 9.296], [4.412, 10.348, 8.645], [3.906, 3.559, 8.165], [4.159, 0.345, 7.109], [7.899, 7.995, 12.147], [3.162, 9.592, 12.152], [9.396, 4.462, 7.406], [8.633, 1.088, 11.489], [3.965, 1.457, 10.743], [6.806, 7.455, 6.8], [1.114, 6.364, 7.694], [6.284, 1.548, 9.18], [2.072, 2.208, 9.282], [2.573, 7.153, 5.665], [4.028, 4.717, 9.286], [5.128, 5.672, 8.633], [2.349, 3.09, 11.804], [10.284, 7.954, 9.872], [6.64, 1.864, 7.614], [7.368, 5.939, 6.544], [2.966, 5.201, 13.098], [0.376, 0.626, 15.433], [0.379, 5.231, 12.884], [8.223, 2.235, 14.975], [9.496, 8.738, 6.872], [3.752, 9.564, 6.217], [1.523, 3.654, 7.173], [5.23, 1.963, 14.107], [2.362, 1.805, 10.81], [4.398, 4.303, 10.819], [0.493, 5.216, 5.477], [10.183, 8.664, 13.888], [6.892, 3.44, 7.337], [4.939, 0.484, 13.481], [9.544, 8.254, 8.433], [1.056, 6.641, 6.102], [9.82, 6.614, 10.586], [10.056, 9.177, 10.95], [1.246, 0.794, 11.315], [3.296, 7.754, 8.081], [2.926, 1.389, 6.956], [8.011, 1.134, 7.217], [9.589, 1.376, 14.672], [3.652, 3.955, 12.253], [10.473, 7.84, 5.92], [5.292, 7.533, 6.184], [9.605, 1.288, 7.189], [10.063, 10.273, 6.807], [5.041, 0.687, 9.861], [0.107, 3.94, 6.469], [7.954, 8.522, 6.33], [10.096, 2.412, 6.08], [6.448, 7.285, 12.344], [1.617, 3.659, 14.854], [9.083, 5.707, 16.716], [2.056, 4.023, 21.706], [8.775, 0.522, 23.088], [2.741, 3.026, 16.536], [4.774, 7.528, 21.513], [3.529, 0.524, 23.098], [6.19, 2.274, 21.987], [3.599, 4.899, 16.395], [9.856, 7.026, 12.629], [7.307, 2.067, 18.296], [10.026, 4.027, 21.502], [3.703, 9.414, 18.454], [10.025, 0.525, 21.506], [4.825, 2.278, 23.464], [5.879, 9.306, 19.824], [4.774, 0.528, 21.51], [0.942, 5.774, 21.988], [0.948, 2.287, 19.876], [5.388, 8.441, 12.88], [8.98, 5.452, 19.323], [10.024, 7.526, 21.503], [2.055, 7.526, 21.708], [6.756, 5.523, 15.968], [10.073, 2.277, 23.462], [7.633, 9.275, 23.512], [7.632, 5.77, 23.517], [10.08, 7.359, 19.371], [6.19, 9.274, 21.99], [6.72, 3.959, 18.167], [3.193, 6.59, 18.777], [2.382, 2.275, 23.523], [9.888, 7.92, 15.777], [2.175, 6.21, 17.15], [5.897, 7.368, 17.692], [2.383, 9.275, 23.522], [4.299, 1.982, 15.452], [3.527, 7.525, 23.099], [7.304, 0.524, 21.696], [4.775, 4.032, 21.512], [2.054, 0.525, 21.709], [10.468, 9.858, 16.384], [0.942, 2.274, 21.991], [5.936, 2.098, 19.871], [7.07, 9.193, 17.704], [6.004, 5.953, 19.837], [10.074, 9.271, 23.462], [8.778, 7.521, 23.089], [0.016, 4.062, 19.336], [7.631, 2.272, 23.511], [4.618, 0.584, 19.357], [4.744, 7.543, 19.394], [0.941, 9.274, 21.991], [1.199, 9.606, 12.58], [7.305, 4.024, 21.697], [3.286, 7.717, 16.082], [8.684, 3.827, 14.909], [1.481, 0.126, 14.333], [7.301, 7.522, 21.704], [3.527, 4.024, 23.099], [10.073, 5.772, 23.459], [8.778, 4.022, 23.087], [0.875, 5.835, 19.916], [0.51, 9.21, 19.798], [4.824, 5.775, 23.474], [9.205, 2.623, 18.713], [2.381, 5.775, 23.518], [7.361, 5.825, 18.172], [8.242, 7.825, 18.743], [8.838, 6.455, 14.348], [4.826, 9.277, 23.468], [6.187, 5.772, 21.995], [10.384, 0.598, 18.936], [5.085, 6.86, 15.381], [8.093, 8.549, 16.158], [1.77, 6.009, 11.606], [0.485, 7.4, 17.525], [0.026, 4.069, 16.077], [3.794, 10.112, 16.43], [1.132, 1.608, 16.52], [8.349, 0.118, 18.587], [5.868, 0.468, 17.773], [3.47, 1.697, 18.046], [4.707, 3.157, 13.145], [8.063, 10.079, 10.656], [1.271, 7.642, 12.303], [5.371, 4.055, 19.615], [7.754, 1.83, 16.42], [1.272, 4.272, 17.632], [10.18, 1.819, 10.443]]}, "structure_after_r2SCAN": {"cell_angstrom": [10.5, 10.5, 29.0], "elements": "Si Si O O Si O Si O Si Si O O O O O O Si O O Si O O Si O O O O O Si O O O O Si O O Si Si O O Si O Si Si O O Si Si O O O O O O Si O O O O O O O Si O O Si O Si Si O O Si O O O Hf Hf O Hf Hf O Hf Hf O O O O O O Hf O O O O O O O O O Hf Hf O O O Hf Hf O O O Hf O O O O Hf O Hf O O Hf Hf O Hf Hf Hf Hf O O O O O Hf O Hf O O O O O Hf O O O Hf Ce Ce O Li O Li Ce O O O O O Ce O Li O O Li", "tags": "101011110001111000100001101100000001100111100011101010011100011000010001112212221112122122111221222121121112122221211122121121211122221121211122111111111111111111", "positions_angstrom": [[1.738, 5.023, 13.983], [3.743, 7.962, 6.517], [1.434, 6.18, 15.095], [6.683, 7.696, 8.412], [8.548, 5.255, 15.27], [1.413, 8.086, 9.629], [4.827, 9.765, 12.372], [2.683, 5.638, 9.638], [7.82, 4.75, 7.57], [2.595, 2.684, 7.846], [5.491, 1.182, 6.683], [5.713, 9.077, 15.751], [6.357, 6.144, 13.431], [7.095, 2.012, 13.953], [5.708, 10.126, 10.955], [7.615, 5.301, 9.088], [2.109, 6.927, 8.826], [10.08, 1.79, 8.683], [6.128, 6.784, 10.815], [6.416, 6.373, 9.296], [4.412, 10.348, 8.645], [3.906, 3.559, 8.165], [4.159, 0.345, 7.109], [8.012, 7.997, 12.101], [3.304, 9.549, 12.082], [9.396, 4.462, 7.406], [8.688, 1.102, 11.488], [4.009, 1.426, 10.731], [6.806, 7.455, 6.8], [1.114, 6.364, 7.694], [6.284, 1.548, 9.18], [2.072, 2.208, 9.282], [2.573, 7.153, 5.665], [4.028, 4.717, 9.286], [5.128, 5.672, 8.633], [2.467, 3.061, 11.82], [10.323, 7.966, 9.838], [6.64, 1.864, 7.614], [7.368, 5.939, 6.544], [3.19, 5.17, 13.061], [0.636, 0.593, 15.332], [0.616, 5.192, 12.817], [8.484, 2.164, 14.817], [9.496, 8.738, 6.872], [3.752, 9.564, 6.217], [1.523, 3.654, 7.173], [5.464, 1.918, 14.013], [2.416, 1.797, 10.801], [4.478, 4.282, 10.777], [0.493, 5.216, 5.477], [10.384, 8.627, 13.786], [6.892, 3.44, 7.337], [5.124, 0.436, 13.42], [9.544, 8.254, 8.433], [1.056, 6.641, 6.102], [9.878, 6.615, 10.536], [10.132, 9.185, 10.93], [1.306, 0.778, 11.306], [3.296, 7.754, 8.081], [2.926, 1.389, 6.956], [8.011, 1.134, 7.217], [9.854, 1.299, 14.51], [3.807, 3.893, 12.224], [10.473, 7.84, 5.92], [5.292, 7.533, 6.184], [9.605, 1.288, 7.189], [10.063, 10.273, 6.807], [5.078, 0.663, 9.848], [0.107, 3.94, 6.469], [7.954, 8.522, 6.33], [10.096, 2.412, 6.08], [6.573, 7.259, 12.319], [1.859, 3.623, 14.785], [9.425, 5.578, 16.596], [2.429, 3.98, 21.571], [9.148, 0.479, 22.952], [3.021, 2.994, 16.451], [5.147, 7.485, 21.377], [3.902, 0.481, 22.962], [6.562, 2.231, 21.852], [3.876, 4.872, 16.265], [10.077, 6.95, 12.562], [7.652, 2.012, 18.152], [10.399, 3.984, 21.366], [4.029, 9.356, 18.368], [10.398, 0.482, 21.37], [5.198, 2.235, 23.328], [6.235, 9.263, 19.67], [5.147, 0.485, 21.374], [1.315, 5.731, 21.852], [1.284, 2.252, 19.744], [5.526, 8.408, 12.86], [9.312, 5.418, 19.219], [10.396, 7.483, 21.367], [2.428, 7.483, 21.572], [7.061, 5.46, 15.892], [10.446, 2.234, 23.326], [8.006, 9.232, 23.376], [8.005, 5.727, 23.381], [10.404, 7.318, 19.277], [6.562, 9.231, 21.854], [7.082, 3.904, 18.053], [3.557, 6.523, 18.632], [2.755, 2.232, 23.388], [10.164, 7.876, 15.695], [2.431, 6.162, 17.086], [6.219, 7.328, 17.576], [2.756, 9.232, 23.387], [4.576, 1.963, 15.374], [3.9, 7.482, 22.964], [7.677, 0.481, 21.561], [5.148, 3.989, 21.377], [2.427, 0.482, 21.574], [10.737, 9.825, 16.282], [1.315, 2.231, 21.856], [6.283, 2.044, 19.723], [7.402, 9.157, 17.626], [6.35, 5.907, 19.703], [10.447, 9.228, 23.327], [9.151, 7.478, 22.953], [0.332, 4.021, 19.24], [8.004, 2.229, 23.375], [4.961, 0.542, 19.24], [5.075, 7.497, 19.285], [1.314, 9.231, 21.855], [1.351, 9.572, 12.52], [7.678, 3.982, 21.562], [3.525, 7.69, 16.007], [8.935, 3.753, 14.749], [1.749, 0.069, 14.255], [7.674, 7.479, 21.568], [3.9, 3.981, 22.963], [10.446, 5.729, 23.324], [9.15, 3.979, 22.951], [1.226, 5.799, 19.752], [0.861, 9.167, 19.656], [5.197, 5.732, 23.338], [9.557, 2.579, 18.541], [2.754, 5.732, 23.383], [7.695, 5.777, 18.07], [8.575, 7.784, 18.629], [9.074, 6.401, 14.263], [5.199, 9.234, 23.333], [6.56, 5.729, 21.86], [10.742, 0.558, 18.807], [5.344, 6.778, 15.374], [8.371, 8.478, 16.059], [2.052, 5.979, 11.597], [0.781, 7.379, 17.414], [0.277, 3.919, 16.044], [4.074, 10.035, 16.338], [1.368, 1.594, 16.41], [8.686, 0.081, 18.461], [6.177, 0.416, 17.631], [3.736, 1.595, 17.916], [4.918, 3.093, 13.039], [8.134, 10.02, 10.807], [1.443, 7.604, 12.178], [5.753, 4.005, 19.51], [8.051, 1.76, 16.271], [1.592, 4.215, 17.525], [10.217, 1.804, 10.438]]}, "run_times": ["melt and quench of 2 cells with the learned potential PET-MAD, 64 runs (162 atoms): 2,129 to 5,358 s each on 4 vCPUs (AMD EPYC, Intel Xeon).", "r²SCAN relaxation, 128 runs (162 atoms): 332 to 5,263 s each on 16 vCPUs (AMD EPYC, Intel Xeon).", "HSE06 single point, 4 runs (162 atoms): 456 to 1,578 s each on 16 vCPUs (AMD EPYC, Intel Xeon)."]}